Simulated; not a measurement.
{"formula": "Rb2PdWS4", "space_group": "Fddd", "property": "spin–orbit splittings at the band edges", "method": {"name": "r²SCAN with spin–orbit coupling", "program": "dft", "known_error": "In our tests on 11 semiconductors with no atom heavier than tellurium, r²SCAN's split-off energies were typically 5% under the measured ones (in Carrier and Wei, arXiv:cond-mat/0403409), while its gaps are usually too narrow, and its spin splittings have had only one test against measurement (Sakano et al., arXiv:1205.3005)."}, "notes": ["The bands, and so the gap, were made self-consistent with spin–orbit coupling, with no atom moved.", "The crystal has an inversion, which with time reversal keeps every level twofold, so no band's spins are split.", "Coordinates of k are in the reciprocal axes of the conventional cell."], "caution": "The crystal's structure or ground state is in some doubt; see the notes after the results.", "structure": {"origin_choice": 2, "cell": {"a": 5.584, "b": 13.299, "c": 23.324}, "sites": [["Rb", "16g", 0.125, 0.125, 0.3013], ["Pd", "8a", 0.125, 0.125, 0.125], ["W", "8b", 0.125, 0.125, 0.625], ["S", "32h", 0.0976, 0.2748, 0.8195]], "relaxed_in": "r²SCAN+rVV10", "starting_structure": "a calculated one from the Alexandria database"}, "values": {"r²SCAN_gap_without_the_coupling_eV": 1.09, "r²SCAN_gap_with_the_coupling_eV": 1.09, "valence_top_at": "near k = (0.56, 0.02, 0.02)", "conduction_bottom_at": "Γ", "valence_spin_splitting_meV": 0, "valence_spin_splitting_coefficient_α_eV_Å": 0, "conduction_spin_splitting_meV": 0, "conduction_spin_splitting_coefficient_α_eV_Å": 0}, "ground_state": {"method": "r²SCAN+rVV10", "program": "dft", "energy_above_hull_meV_per_atom": 15, "magnetic_order": "none"}, "notes_on_the_results": {"notes": ["Without the coupling, neither edge is a threefold level that lies clear of the other bands, so no split-off energy is given.", "The remaining notes are on the crystal's structure and ground state.", "At its size, the gap in r²SCAN+rVV10 is typically 20 to 40% too narrow, by our tests, and can be under half the real one."]}, "run_times": {"this_property": ["r²SCAN single point, 2 runs (16 atoms): 18 s (20 k-points) and 43 s (120 k-points) on 4 vCPUs (Intel Xeon).", "r²SCAN single point with band energies (16 atoms, 20 k-points, bands at 42 k-points): 13 s on 16 vCPUs (Intel Xeon).", "r²SCAN single point with band energies, 2 runs (16 atoms, 20 k-points): 29 s (bands at 15 k-points) and 32 s (bands at 23 k-points) on 4 vCPUs (Intel Xeon).", "r²SCAN+SOC single point with band energies (16 atoms, 20 k-points, with a search for the band edges over many further k-points): 49 s on 16 vCPUs (Intel Xeon).", "Together these used 25 vCPU-minutes."]}}